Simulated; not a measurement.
{"formula": "VIrGe", "space_group": "P-6m2", "property": "electric field gradients and quadrupole couplings", "method": {"name": "r²SCAN", "program": "dft", "known_error": "These runs use the DFT code's usual PAW data, as the ground state did."}, "notes": ["The gradients are for atoms at rest. Vzz is the tensor's principal value of largest size. A coupling is the size of eQVzz/h, for the isotope's tabulated quadrupole moment Q (Stone, IAEA, INDC(NDS)-0833, 2021).", "Spin–orbit coupling is left out, which can move the gradients at and beside Ir. In our tests it moved some heavy elements' by next to nothing, and Bi's in Bi₂Se₃ by over half.", "The gradients are those of the magnetic state, whose order, uneven filling of the orbitals or slight distortion can give a site a gradient or an asymmetry that the structure's symmetry forbids. Where it makes a site's atoms differ, the largest is given. An NQR line leaves out the hyperfine field of that order, which would split it.", "The remaining notes are on the crystal's structure and ground state.", "r²SCAN's large moments on V made several metals' volumes over 5% too large in our tests."], "caution": "Some of these results are doubtful; see the notes after them.", "values": {"sites": {"V": {"Vzz_1e21_V_per_m2": -2.3, "asymmetry": 0.0, "isotope": "51V", "quadrupole_coupling_size_MHz": 2.89, "highest_NQR_line_MHz": 0.62}, "Ir": {"Vzz_1e21_V_per_m2": 9.09, "asymmetry": 0.0, "Vzz_axis": "along c", "isotope": "191Ir", "quadrupole_coupling_size_MHz": 179, "highest_NQR_line_MHz": 89.7}, "Ge": {"Vzz_1e21_V_per_m2": 17.1, "asymmetry": 0.0, "isotope": "73Ge", "quadrupole_coupling_size_MHz": 81.1, "highest_NQR_line_MHz": 13.5}}}, "structure": {"cell": {"a": 4.22, "c": 2.806}, "sites": [["V", "1a", 0, 0, 0], ["Ir", "1d", "1/3", "2/3", 0.5], ["Ge", "1f", "2/3", "1/3", 0.5]], "relaxed_in": "r²SCAN", "starting_structure": "a calculated one from the Alexandria database"}, "ground_state": {"method": "r²SCAN", "program": "dft", "energy_above_hull_meV_per_atom": 119, "magnetic_order": "antiferromagnetic"}, "notes_on_the_results": {"notes": ["By Löwdin's projections in the DFT code, Ir's d orbitals hold 8.07 electrons, and dxy + dx²−y² − (dxz + dyz)/2 − dz² is +0.02, with z along the axis of Vzz. These counts move charge from anions to cations, so they compare only between sites with like neighbours, and to about 0.03 electron. A positive imbalance makes Vzz more positive, but uneven p orbitals, which aren't counted, often outweigh it.", "The gradient at Ir is less sure than the known error says.", "At V and Ge, a coarser mesh of k-points may change the gradient by up to a quarter, or by 0.04 × 10²¹ V/m² where it is small.", "The remaining notes are on the crystal's structure and ground state.", "The crystal lies 119 meV per atom above another structure of this formula, one from Alexandria in space group F-43m.", "Only some starts reach its moments, and DFT often gives such a metal moments that the real one lacks, so this one's may not be real."]}, "run_times": {"this_property": ["r²SCAN single point with electric field gradients (6 atoms, 5,415 k-points, spin-polarised): 2.8 min on 4 vCPUs (Intel Xeon).", "r²SCAN single point with electric field gradients on a coarser k-mesh as a check, 3 runs (6 atoms, 2,700 k-points, spin-polarised): 2.2 to 2.5 min each on 4 vCPUs (Intel Xeon), summing to 7.2 min.", "r²SCAN search for the lowest filling of the orbitals with electric field gradients on a coarser k-mesh as a check (6 atoms, 2,700 k-points, spin-polarised): 3.6 min on 4 vCPUs (Intel Xeon).", "r²SCAN single point (6 atoms, 1,296 k-points, spin-polarised): 96 s on 4 vCPUs (Intel Xeon).", "Together these used 61 vCPU-minutes."]}}